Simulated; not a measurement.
{"formula": "GdPuCl6", "space_group": "C2", "property": "magnetic ordering temperature, exchange couplings and magnons", "method": {"name": "r²SCAN+rVV10 fit to collinear orders' energies, with a classical Monte Carlo", "program": "The DFT code and UppASD 6.0.2", "known_error": "Our tests had too few crystals with such spins to give its error."}, "notes": ["These values belong to the calculated collinear order, which may well not be the real one, and another order would have others.", "The couplings are from the energies of collinear orders, with the relaxed crystal held. 27 runs were made, in cells of up to 32 atoms. The k-meshes have 12 to 36 points.", "The Curie–Weiss temperature is much rougher than an ordering temperature, and can have the wrong sign where couplings compete.", "The model leaves out the spins' dipolar energy, which matters where they order at a few kelvin.", "The remaining notes are on the crystal's structure and ground state.", "A partly filled 5f shell has several states in r²SCAN, and a calculation can end in one that is up to 0.1 eV per atom above the lowest, with another gap and another ranking of the magnetic orders.", "r²SCAN puts the filled 5f levels of plutonium too high and the empty ones too low, so the real gap may be much wider than r²SCAN's, as it was by 1.5 to 2 eV in our tests of three dioxides.", "With spin–orbit coupling a gap in r²SCAN+rVV10 is usually too narrow, so it needn't be nearer the real one than the gap without.", "r²SCAN+rVV10 can choose the wrong magnetic order, or give one to a crystal that really has none."], "caution": "Some of these results are doubtful; see the notes after them.", "structure": {"cell": {"a": 7.096, "b": 12.171, "c": 6.25, "beta": 112.18}, "sites": [["Gd", "2a", 0, 0, 0], ["Pu", "2a", 0, 0.6675, 0], ["Cl", "4c", 0.2257, 0.8357, 0.2553], ["Cl", "4c", 0.2372, 0.0085, 0.7541], ["Cl", "4c", 0.2445, 0.6545, 0.7498]], "relaxed_in": "r²SCAN+rVV10", "starting_structure": "a calculated one from the Open Quantum Materials Database"}, "values": {"curie_temperature_K": null}, "ground_state": {"method": "r²SCAN+rVV10", "program": "dft", "energy_above_hull_meV_per_atom": 84, "magnetic_order": "ferrimagnetic", "kind_of_order_is_decided_in_this_method": false}, "notes_on_the_results": {"notes": ["Because of the f moments of Pu, none of the figures below is given as a value.", "They are fitted to E = −Σ J e·e over pairs of unit vectors, so a positive J favours parallel spins. There are 14 couplings, out to 8.2 Å, which take in those of longer bonds. Of the couplings, 6 are too small to tell from none, and taken as none. The fit misses the energies by 0.03 meV per spin, where those energies span 5.2 meV per spin. The spins are Gd 7.0 and Pu 5.0 μB, by the orders' net moments. Spin–orbit coupling is left out, and the functional describes the f moments of Pu badly, so what follows may be far from the truth.", "The chief couplings in meV, each with the first atom's number of such neighbours and how their spins lie: Gd–Pu +0.20 (1 at 4.05 Å, opposed), −1.59 (2 at 4.09 Å, opposed), +0.47 (2 at 8.17 Å, opposed); Pu–Pu +0.05 (2 at 6.25 Å, parallel), +0.93 (4 at 7.04 Å, parallel), −0.92 (2 at 7.10 Å, parallel); Gd–Gd +0.04 (4 at 7.04 Å, parallel), −0.05 (2 at 7.10 Å, parallel).", "All of one atom's couplings add up to: Gd +2.11, Pu +4.01 meV. In such a sum each counts as positive where it favours this order. In the model, parallel spins lie 2.0 meV per spin above this order, with the structure held.", "Cooled in UppASD, the model ends in a spiral or canted state, 0.20 meV per spin below this order. That gain is 11.7% of the cooled state's energy. In that state the Gd–Pu pairs at 4.09 Å that are opposed in this order have a mean cosine of −0.62, and the Gd–Pu pairs at 8.17 Å that are opposed in this order have a mean cosine of +0.22.", "In a classical Monte Carlo (UppASD) the cooled state orders at 4.9 K, against 15 K in mean field. That state isn't the collinear order that was calculated. In one direction its order has next to no stiffness, since its layers or chains are hardly coupled or since couplings cancel, and a lone layer or chain of such spins never quite orders. So the Monte Carlo's figure is only an estimate: the temperature at which the order spreads across the finite sample that was simulated, or across one of its layers. Whether and where the real crystal orders would depend on its anisotropy and on quantum fluctuations, which are left out. The Curie–Weiss temperature is −4.7 K for these classical spins. In a ferrimagnet the Curie–Weiss temperature describes only the susceptibility far above the transition, and says little about the transition itself.", "The fit has strong couplings of opposite signs at about 7.0 Å. They may stand in for a longer bond that it lacks, in which case its ordering temperature and magnons may be far off.", "With the same couplings, quantum spins that all had one S would have mean-field and Curie–Weiss temperatures (S + 1)/S times as large as these classical ones. But the model's moments differ in size, and if the real spins do too, no such factor holds.", "The remaining notes are on the crystal's structure and ground state.", "The ground state's moments on plutonium are the spins alone, without the orbital moments that spin–orbit coupling brings. The real moments on plutonium, and their order, may be quite different, or they may vanish.", "The magnetic order is undecided, since the lowest states are too close to rank with confidence."]}, "run_times": {"this_property": ["r²SCAN+rVV10 single point, 5 runs (spin-polarised): from 2.1 min (8 atoms, 36 k-points) to 5.2 min (16 atoms, 18 k-points) on 4 vCPUs (Intel Xeon), summing to 18 min.", "r²SCAN+rVV10 single point, 22 runs (spin-polarised): from 44 s to 13 min (both of those: 16 atoms, 24 k-points) on 16 vCPUs, summing to 89 min.", "UppASD, classical Heisenberg Monte Carlo temperature scan with the model's ground state (2 spins and 12 couplings per cell, supercells of some thousands of spins): 19 s on 16 vCPUs (Intel Xeon).", "Together these used 25 vCPU-hours."]}}